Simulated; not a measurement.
{"title": "CH₃* + H* → CH₄(g), at the two atoms of one dimer (Si–CH₃ and Ge–H) on otherwise Cl-covered Si(001)-2×1", "sort": "recombinative desorption", "process": "epitaxy on Si from the vapour, or its doping, pretreatment or contamination", "equation": "CH₃* + H* → CH₄(g)", "surface": "Cl-covered Si(001)-2×1: rows of dimers, eight to a cell. Each dangling bond bears Cl, except at the reacting site. The site is the two atoms of one dimer (Si and Ge), of which the first bears CH₃ and the second H. In the equation, * marks a group on the surface.", "series": [{"series": "recombinative desorption, as the reaction changes (crystal: Si; face: (001)-2×1; cover of the other sites: Cl; site: the two atoms of one dimer; site's atoms: Si and Ge)", "what_changes": "the reaction", "here": "CH₃* + H* → CH₄(g), at the two atoms of one dimer (Si–CH₃ and Ge–H)"}, {"series": "recombinative desorption, as the cover of the other sites changes (reaction: CH₃* + H* → CH₄(g); crystal: Si; face: (001)-2×1; at the two atoms of one dimer (Si–CH₃ and Ge–H))", "what_changes": "the cover of the other sites", "here": "Cl"}, {"series": "recombinative desorption, as the site's atoms change (reaction: CH₃* + H* → CH₄(g); crystal: Si; face: (001)-2×1; cover of the other sites: Cl; site: the two atoms of one dimer)", "what_changes": "the site's atoms", "here": "at the two atoms of one dimer (Si–CH₃ and Ge–H)"}, {"series": "recombinative desorption, as the face changes (reaction: CH₃* + H* → CH₄(g); crystal: Si; cover of the other sites: Cl; site's atoms: Si and Ge)", "what_changes": "the face", "here": "(001)-2×1, at the two atoms of one dimer (Si–CH₃ and Ge–H)"}], "method": {"slab": "The slab has 7 atomic layers, and was built at the bulk's r²SCAN+rVV10 lattice constants. Its lowest two layers are held, as is the underside's ending of H. The top's reconstruction and cover were chosen, and weren't tested against others. For this record DFT relaxed all but the 64 held atoms of the slab's 163 (GeSi₁₁₁CH₃₆Cl₁₄), in a periodic cell of 15.37 by 15.37 Å at 90° (2.36 nm²) that is 25 Å high. Any DFT that went into making the slab beforehand, as for its lattice constants, was done in our DFT code, another plane-wave PAW code.", "dft": "Plane-wave PAW DFT in VASP 6.6.1, with a cutoff of 500 eV, the single k-point (0.25, 0.25), Gaussian smearing of 0.02 eV and a dipole correction. Each gas is one molecule in a box, at the same cutoff. The PAW datasets are VASP's C_GW_new, Cl_h, Ge_d, H_GW and Si, whose projectors are applied in real space on slabs. Structures were converged on r²SCAN+rVV10's own forces, to 0.03 eV/Å unless a doubt says otherwise, by our optimiser, in which a learned potential only chooses the next point. Each energy is then a single point from a fresh start, with its total moment held at a whole number. Where a closed shell on a slab had orbitals that polarise easily, or a narrow gap, a start with opposed moments was tried too, and a triplet if that won, if the gap was narrow or, in r²SCAN+rVV10, if one atom had filled and empty levels close together. A molecule with a small gap was tried at other total moments. Other methods began from r²SCAN+rVV10's moments, and on a slab kept an open shell's total. The lowest state is given, and that search can miss a lower one. The values in HSE06-D3(BJ), rev-vdW-DF2 and RPBE are such single points on r²SCAN+rVV10's structures, and not those methods' own minima or saddles. RPBE has no dispersion term, so can put a state that dispersion binds, as it does a large adsorbed molecule, far too high. Short launches in RPBE start each run, seed its spins, and print the charges of r²SCAN+rVV10's orbitals, which they then hold still. Their energies and forces, of which VASP can warn, aren't used.", "search": "Paths were searched with the potential PET-MAD (PET-MAD-S 1.6, learned from r²SCAN without spin), with D3(BJ) added. From 2 choices of reacting atoms it relaxed 217 poses with the bonds half made, tried to climb from 4 of them to saddles, and drove the bonds from 52 other starts, and found 1 path. One of the lowest paths was then tried in DFT. Each saddle has a negative curvature in DFT, and was followed down on both sides. A lower path, or another reaction altogether, may exist.", "clusters": "A value “on a cluster” is the slab's in HSE06-D3(BJ), plus the named method's less HSE06-D3(BJ)'s on CH16GeSi8, which is cut from each structure around the reacting atoms, with H on its 12 cut bonds. A gas is its own cluster. Those runs are PySCF's, all-electron and scalar-relativistic (X2C), with density fitting and no counterpoise correction. The functionals are in x2c-TZVPPall with added diffuse functions, and the VV10 and rVV10 terms are evaluated on densities that were converged without them. Whatever the cluster leaves out, such as most of a molecule's binding by dispersion, stays the hybrid's. As a test of the cut, the change from r²SCAN+rVV10 to HSE06-D3(BJ) in the barrier differs by 0.01 eV between cluster and slab, or 1% of that value. In six other cases, ωB97M-V's values on a cluster lay a mean 0.07 eV (6%) from its values on the whole slab in our DFT code, mostly binding more, and 0.19 eV (25%) for one adsorption.", "zero_point_terms": "They are harmonic, from the vibrations of 11 atoms at and around the reacting bonds, with all the others held. Each is for r²SCAN+rVV10's own states, and needn't suit a method whose value is between others. DFT's are from central differences of 0.03 Å, which soften the turning of an X–H, so that a free H₂'s or HF's reads up to about 200i cm⁻¹. "}, "known_errors": ["This sort of step missed our check against measurements. Against 6 measured barriers to the desorption of H₂ from Si, Ge and diamond, and of HCl and HBr from Ge, with zero-point terms added and the lowest of our mechanisms for each, r²SCAN+rVV10 was off by 0.33 eV on average (15% of their mean size), and too high in 4. On the same structures the error was 0.34 eV (15%) in HSE06-D3(BJ), 0.43 eV (19%) in rev-vdW-DF2, 0.49 eV (21%) in RPBE. Of 8 differences over 0.3 eV between those cases, r²SCAN+rVV10 had the right sign in 8, and was off by 0.63 eV (39%) on average. Most of the references rest on desorption peaks with an assumed prefactor, and are uncertain by about 15%. The largest misses, on diamond, are each for one mechanism. These checks, and any counts of repeated searches, are from calculations in our DFT code, another code. On our DFT code's structures for 81 cases, VASP's barriers and energies differed from that code's by a mean 0.016 eV in r²SCAN+rVV10 (1.4% of their mean size), by 0.009 eV or less in HSE06-D3(BJ) and RPBE (under 1%), and by 0.031 eV in rev-vdW-DF2 (3%). In the 38 quickest of 64 cases that were repeated whole, r²SCAN+rVV10's values differed by a median 0.013 eV (1%). But three of those searches ended with another path or site, and had values up to fourfold, or 1.5 eV, apart.", "In 94 random steps of this kind, a second search with two to four times the tries found a path more than 0.1 eV lower, or one with no barrier, in 6, where barriers averaged 1.0 eV. Six slower ones hadn't ended, and neither search can find a mechanism that wasn't among its routes.", "In our DFT code, a finer k-mesh moved barriers and reaction energies by under 0.01 eV on average (under 1%), and by 0.17 eV at most.", "Energies are electronic ones, extrapolated to no smearing, with no zero-point, thermal or entropy terms and no spin–orbit coupling. They hold for this slab and coverage, and the slab's size wasn't varied for this case."], "doubts": ["Some of these results are doubtful; see the notes after them."], "reacting_bonds": {"site_and_mechanism": "the two groups join and leave", "bonds_to_form": ["C160–H159"], "bonds_to_break": ["Si11–C160", "Ge12–H159"], "pairs_that_the_search_drew_together": ["Si11–H159"]}, "outcome": "One saddle was found on the path.", "values": [{"quantity": "barrier", "definition": "The energy of the saddle less that of the surface before the step. The path itself starts 0.86 eV above the latter, and no barrier between those two was calculated.", "eV": {"r²SCAN+rVV10": 2.42, "HSE06-D3(BJ)": 2.44, "rev-vdW-DF2": 2.22, "RPBE": 2.26, "ωB97M-V on a cluster": 2.7}, "agreement": "The slab's 3 methods with dispersion span 0.22 eV, or 9% of r²SCAN+rVV10's value.", "zero_point_term_to_add_eV": {"r²SCAN+rVV10": -0.08}}, {"quantity": "reverse barrier", "definition": "The energy of the saddle less that of the path's end.", "eV": {"r²SCAN+rVV10": 0.94, "HSE06-D3(BJ)": 1.02, "rev-vdW-DF2": 1.03, "RPBE": 1.14, "ωB97M-V on a cluster": 1.18}, "agreement": "The slab's 3 methods with dispersion span 0.09 eV, or 10% of r²SCAN+rVV10's value.", "zero_point_term_to_add_eV": {"r²SCAN+rVV10": -0.11}}, {"quantity": "reaction energy", "definition": "The energy of the products apart less that of the surface before the step. It's negative where the step releases energy. The surface after is the lowest of 3 relaxed forms.", "eV": {"r²SCAN+rVV10": 1.7, "HSE06-D3(BJ)": 1.69, "rev-vdW-DF2": 1.42, "RPBE": 0.97, "ωB97M-V on a cluster": 1.77}, "agreement": "The slab's 3 methods with dispersion agree on the sign, and span 0.28 eV, or 16% of r²SCAN+rVV10's value. RPBE, without dispersion, has the same sign as r²SCAN+rVV10.", "zero_point_term_to_add_eV": {"r²SCAN+rVV10": 0.01}}, {"quantity": "reaction energy before anything leaves", "definition": "The energy of the path's end less that of the surface before the step.", "eV": {"r²SCAN+rVV10": 1.48, "HSE06-D3(BJ)": 1.42, "rev-vdW-DF2": 1.19, "RPBE": 1.11, "ωB97M-V on a cluster": 1.51}, "agreement": "The slab's 3 methods with dispersion agree on the sign, and span 0.29 eV, or 20% of r²SCAN+rVV10's value. RPBE, without dispersion, has the same sign as r²SCAN+rVV10.", "zero_point_term_to_add_eV": {"r²SCAN+rVV10": 0.02}}, {"quantity": "desorption energy of what leaves", "definition": "The energy of the products apart less that of the path's end. It includes the surface's relaxation afterwards, and no barrier to it was searched for.", "eV": {"r²SCAN+rVV10": 0.22, "HSE06-D3(BJ)": 0.26, "rev-vdW-DF2": 0.23, "RPBE": -0.15, "ωB97M-V on a cluster": 0.26}, "agreement": "The slab's 3 methods with dispersion agree on the sign, and span 0.04 eV, or 18% of r²SCAN+rVV10's value. RPBE, without dispersion, has the opposite sign to r²SCAN+rVV10.", "zero_point_term_to_add_eV": {"r²SCAN+rVV10": -0.02}}], "rate_constants": {"about": "log₁₀ of rates in s⁻¹ over one saddle at one site, by harmonic transition-state theory. Each takes its method's energies, and r²SCAN+rVV10's quantum vibrations of the atoms that the zero-point terms cover, with those under 50 cm⁻¹ raised to that. The spread is that of the methods with dispersion. It isn't the whole error, since tunnelling, other paths, anharmonic motion and the other atoms' entropy are left out. None is given where a barrier is too low for the theory, or from a molecule that the method binds by under 3kT. They haven't been checked against measurements, and aren't rates of growth or etching.", "tables": [{"of": "From the surface before the step over the saddle.", "rates": [{"celsius": 400, "log10_per_second": {"r²SCAN+rVV10": -4.2, "HSE06-D3(BJ)": -4.4, "rev-vdW-DF2": -2.7, "RPBE": -3.0, "ωB97M-V on a cluster": -6.3}, "spread_in_decades": 3.6}, {"celsius": 600, "log10_per_second": {"r²SCAN+rVV10": -0.2, "HSE06-D3(BJ)": -0.3, "rev-vdW-DF2": 1.0, "RPBE": 0.8, "ωB97M-V on a cluster": -1.7}, "spread_in_decades": 2.7}, {"celsius": 800, "log10_per_second": {"r²SCAN+rVV10": 2.4, "HSE06-D3(BJ)": 2.3, "rev-vdW-DF2": 3.3, "RPBE": 3.2, "ωB97M-V on a cluster": 1.1}, "spread_in_decades": 2.2}, {"celsius": 1000, "log10_per_second": {"r²SCAN+rVV10": 4.2, "HSE06-D3(BJ)": 4.1, "rev-vdW-DF2": 5.0, "RPBE": 4.8, "ωB97M-V on a cluster": 3.1}, "spread_in_decades": 1.9}]}, {"of": "Backwards from the path's end over the saddle. The molecule can desorb instead, so this doesn't rank gases by how readily they react.", "rates": [{"celsius": 400, "log10_per_second": {"r²SCAN+rVV10": 4.5, "HSE06-D3(BJ)": 4.0, "rev-vdW-DF2": 3.9, "RPBE": null, "ωB97M-V on a cluster": 2.7}, "spread_in_decades": 1.8}, {"celsius": 600, "log10_per_second": {"r²SCAN+rVV10": null, "HSE06-D3(BJ)": 5.5, "rev-vdW-DF2": null, "RPBE": null, "ωB97M-V on a cluster": 4.5}}]}]}, "notes": ["HSE06-D3(BJ)'s exact exchange is on VASP's coarser grid (PRECFOCK = Fast). "], "states": {"about": "All of these are r²SCAN+rVV10's, unless a key names another method. An atom's number is its place in the cell, and a bonded neighbour is any atom within about 1.3 times the sum of the covalent radii, which at a saddle can be a mere contact. Energies count from the surface before the step, with any arriving gas far away. An imaginary wavenumber is from DFT's curvature along a direction that the optimiser's model gave, so its size is roughly a lower limit. Stiff vibrations are the harmonic ones above 1300 cm⁻¹, of the atoms around the reacting bonds alone. A slab's gap and edges are those of the whole thin slab at its k-points, surface states and underside included, so they aren't the material's own. Those points omit Γ, so they can overstate even the slab's gap, and serve only to compare states. Where a molecule has no bound empty level, its LUMO is a state of its box. The dipole is the whole cell's, and is positive where its positive end is on top. Bader's charges are left out where their basins were doubtful, and on a slab with covalent bonds between like atoms, where their signs can mislead. Hirshfeld's are on another scale, and are usually several times smaller. ", "in_order": [{"state": "the surface before the step", "is": "a minimum", "energy_eV": 0.0, "lengths_Å": {"C160–H159": 3.78, "Si11–C160": 1.89, "Ge12–H159": 1.53, "Si11–H159": 3.35}, "stiff_vibrations_per_cm": [1424, 1436, 2085, 3030, 3118, 3127], "bonded_neighbours_Å": {"Si11": "C160 1.89, Si27 2.36, Si23 2.36, Ge12 2.46", "Ge12": "H159 1.53, Si24 2.39, Si28 2.40, Si11 2.46", "H159": "Ge12 1.53", "C160": "H163 1.09, H161 1.09, H162 1.09, Si11 1.89"}, "hirshfeld_charges_e": {"Si11": 0.14, "Ge12": 0.06, "H159": -0.05, "C160": -0.2}, "gap_eV": {"r²SCAN+rVV10": 1.84, "HSE06-D3(BJ)": 2.29}, "band_edges_from_the_vacuum_eV": {"r²SCAN+rVV10": {"highest_filled": -6.21, "lowest_empty": -4.36}, "HSE06-D3(BJ)": {"highest_filled": -6.54, "lowest_empty": -4.25}}, "dipole_e_Å": -0.95}, {"state": "the path's start", "is": "a minimum", "energy_eV": 0.86, "lengths_Å": {"C160–H159": 2.66, "Si11–C160": 1.86, "Ge12–H159": 1.8, "Si11–H159": 1.59}, "other_bonds_since_the_reactants": "Si11–Ge12 parted"}, {"state": "the saddle", "is": "a saddle", "energy_eV": 2.42, "lengths_Å": {"C160–H159": 1.43, "Si11–C160": 2.08, "Ge12–H159": 2.0, "Si11–H159": 1.67}, "angles_deg": {"Si11–C160–H159": 53, "Ge12–H159–C160": 171}, "imaginary_wavenumber_per_cm": 1197, "stiff_vibrations_per_cm": [1406, 1442, 1506, 2990, 3075, 3137], "bonded_neighbours_Å": {"Si11": "H159 1.67, C160 2.08, Si23 2.34, Si27 2.34, Ge12 2.54", "Ge12": "Si28 2.44, Si24 2.44, Si11 2.54", "H159": "Si11 1.67", "C160": "H163 1.09, H162 1.09, H161 1.10, Si11 2.08"}, "hirshfeld_charges_e": {"Si11": 0.12, "Ge12": -0.05, "H159": 0.04, "C160": -0.14}, "gap_eV": {"r²SCAN+rVV10": 1.64, "HSE06-D3(BJ)": 2.0}, "dipole_e_Å": -0.86}, {"state": "the path's end", "is": "a minimum", "energy_eV": 1.48, "lengths_Å": {"C160–H159": 1.09, "Si11–C160": 3.25, "Ge12–H159": 3.49, "Si11–H159": 3.04}, "stiff_vibrations_per_cm": [1310, 1317, 1536, 1539, 3004, 3108, 3129, 3141], "bonded_neighbours_Å": {"Si11": "Si27 2.33, Si23 2.33, Ge12 2.43", "Ge12": "Si11 2.43, Si28 2.47, Si24 2.47", "H159": "C160 1.09", "C160": "H163 1.09, H162 1.09, H159 1.09, H161 1.09"}, "hirshfeld_charges_e": {"Si11": 0.14, "Ge12": -0.03, "H159": 0.03, "C160": -0.18}, "gap_eV": {"r²SCAN+rVV10": 1.3, "HSE06-D3(BJ)": 1.71}, "dipole_e_Å": -1.01}, {"state": "the surface after the step", "is": "a minimum", "bonded_neighbours_Å": {"Si11": "Si23 2.33, Si27 2.33, Ge12 2.41", "Ge12": "Si11 2.41, Si24 2.47, Si28 2.47"}, "hirshfeld_charges_e": {"Si11": 0.12, "Ge12": -0.03}, "gap_eV": {"r²SCAN+rVV10": 1.22, "HSE06-D3(BJ)": 1.63}, "band_edges_from_the_vacuum_eV": {"r²SCAN+rVV10": {"highest_filled": -6.19, "lowest_empty": -4.97}, "HSE06-D3(BJ)": {"highest_filled": -6.46, "lowest_empty": -4.83}}, "dipole_e_Å": -1.09}, {"state": "the leaving gas", "is": "a molecule of CH₄", "lengths_Å": {"C160–H159": 1.09}, "bonded_neighbours_Å": {"H159": "C160 1.09", "C160": "H163 1.09, H162 1.09, H161 1.09, H159 1.09"}, "hirshfeld_charges_e": {"H159": 0.04, "C160": -0.16}, "homo_lumo_gap_eV": {"r²SCAN+rVV10": 9.68, "HSE06-D3(BJ)": 10.15}}]}, "structures": {"about": "Positions in Å of the reacting groups and the atoms that hold them, with the vacuum along +z. The slab is periodic in its plane, so two bonded atoms may be printed a cell apart. The minima and saddles are r²SCAN+rVV10's.", "the path's start": "Si11 8.07 7.69 15.08; Ge12 11.42 7.69 15.44; Si23 7.78 5.76 13.76; Si24 11.45 5.84 13.79; Si27 7.78 9.61 13.76; Si28 11.45 9.54 13.79; H159 9.62 7.69 15.42; C160 7.34 7.68 16.80; H161 6.25 7.66 16.75; H162 7.68 6.80 17.34; H163 7.64 8.59 17.33", "the saddle": "Si11 8.52 7.69 14.80; Ge12 11.01 7.69 15.30; Si23 7.80 5.73 13.74; Si24 11.41 5.82 13.79; Si27 7.79 9.64 13.74; Si28 11.41 9.56 13.79; H159 9.27 7.68 16.29; C160 7.93 7.69 16.80; H161 6.87 7.62 16.55; H162 8.17 6.82 17.41; H163 8.09 8.62 17.34", "the path's end": "Si11 8.76 7.69 14.60; Ge12 11.05 7.69 15.40; Si23 7.78 5.75 13.75; Si24 11.42 5.84 13.80; Si27 7.78 9.63 13.77; Si28 11.42 9.54 13.81; H159 8.36 7.29 17.58; C160 7.29 7.51 17.50; H161 6.84 6.94 16.68; H162 6.80 7.21 18.42; H163 7.14 8.58 17.34"}, "notes_on_the_results": {"doubts": ["As relaxed, the path's start differs from the surface as it was built and described: it has gained 1 Si–H bond and has lost 1 Si–Ge bond.", "The path's start lies 0.86 eV above the surface before the step. No path up to it was converged, so a higher saddle may lie there.", "By the path's start, Si11–Ge12 parted too. The equation doesn't show that, and the energies include it."]}, "run_times": ["relaxations with the learned potential PET-MAD and D3(BJ) (163 atoms): 54 s on 8 vCPUs (AMD EPYC).", "search for the step's paths with the learned potential PET-MAD and D3(BJ) (163 atoms): 7,349 s on 16 vCPUs (AMD EPYC).", "single points of a molecule or a capped cluster in HSE06-D3(BJ), ωB97M-V, r²SCAN+rVV10, in a triple-zeta basis, in PySCF, 4 runs (21 to 26 atoms): 181 to 597 s each on 16 vCPUs (AMD EPYC, Intel Xeon).", "single points of a molecule or a capped cluster in HSE06-D3(BJ), ωB97M-V, r²SCAN+rVV10, in a triple-zeta basis, in PySCF (5 atoms): 9 s on 8 vCPUs (AMD EPYC)."]}